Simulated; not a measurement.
{"formula": "Cr2CoRh9", "space_group": "P4/mmm", "property": "magnetic ground state among collinear orders", "method": {"name": "r²SCAN", "program": "dft", "known_error": "On metals of V to Ni other than oxides and halides in our tests, it told rightly whether a magnet has a net moment or is an antiferromagnet in 82 of 96, made strong magnets' net moments 14% too large on average, and gave moments to 13 of 22 that have no magnetic order. Its competing phases and elements may have used any of our builds. Put on one zero, their energies agreed within 0.13 meV per atom in nine of ten, but about one magnetic run in fifty ended in another state."}, "notes": ["The moments are spins alone, and a site's is that within a sphere whose radius is about 0.4 of its atom's shortest bond.", "A label such as Rh1 counts that element's sites, in the structure's order.", "The polarisation is averaged over about 0.1 eV.", "Moments that are too large can reverse the polarisation's sign, as they do in iron.", "r²SCAN puts the magnetic metals Cr, Fe and Co too low in energy beside many of their compounds, so one that has been made can seem unstable, most of all where that element is among its competing phases.", "In our tests r²SCAN made most magnetic metals' net moments too large, a few by over half. A weak moment can be several times too large, and even a large one may not be real."], "caution": "Some of these results are doubtful; see the notes after them.", "structure": {"cell": {"a": 3.781, "c": 11.305}, "sites": [["Cr", "2g", 0, 0, 0.3322], ["Co", "1a", 0, 0, 0], ["Rh", "1c", 0.5, 0.5, 0], ["Rh", "2e", 0, 0.5, 0.5], ["Rh", "2h", 0.5, 0.5, 0.3328], ["Rh", "4i", 0, 0.5, 0.1641]], "relaxed_in": "r²SCAN", "starting_structure": "a calculated one from the Alexandria database"}, "values": {"magnetic_order": "ferrimagnetic", "kind_of_order_is_decided_in_this_method": true, "net_moment_μB_per_formula_unit": 0.6, "magnetisation_T": 0.044, "site_moments_μB": {"Cr": 2.78, "Co": -2.19, "Rh1": -0.35, "Rh2": -0.34, "Rh3": -0.31, "Rh4": -0.42}, "spin_polarisation_at_fermi_level_percent": 31, "list_of_orders": [{"order": "the ground state's order (spins opposed in all of the Co–Cr pairs at 3.75 Å, none of the Cr–Cr pairs at 3.77 Å and none at 3.82 Å)", "energy_meV_per_magnetic_atom": -96}, {"order": "spins opposed in none of the Co–Cr pairs at 3.75 Å, all of the Cr–Cr pairs at 3.77 Å and all at 3.82 Å", "energy_meV_per_magnetic_atom": -78}, {"order": "spins opposed in all of the Co–Cr pairs at 3.75 Å, none of the Cr–Cr pairs at 3.77 Å and all at 3.82 Å", "energy_meV_per_magnetic_atom": -58}, {"order": "parallel spins", "energy_meV_per_magnetic_atom": 0}]}, "ground_state": {"method": "r²SCAN", "program": "dft", "energy_above_hull_meV_per_atom": 13}, "notes_on_the_results": {"notes": ["By their coarse meshes of k-points, the list's energies can be several meV off.", "Spins are opposed in all of the Co–Cr pairs at 3.76 Å and in none of the Co–Co pairs at 3.78 Å.", "This is the lowest state found from 15 collinear starts. The list's distances and energies, per Cr or Co atom, are from rougher runs with fewer k-points, on the structure relaxed from parallel spins. With the two compared states relaxed and with the full k-points, this state lies 96 meV per Cr or Co atom below parallel spins. The list leaves out further states, from −17.3 up."]}}